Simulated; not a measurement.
{"formula": "Y5Au4Al", "space_group": "P4/mmm", "property": "Mössbauer parameters", "of": {"nucleus": "197Au"}, "method": {"name": "r²SCAN", "program": "dft", "known_error": "Those of linear gold(I) were 11 to 38% too small, and those of square-planar gold(III) up to 1.9 mm/s off, most of all where the measured one is near zero."}, "notes": ["Spin–orbit coupling is left out, which can move the gradients at and beside Au. In our tests it moved some heavy elements' by next to nothing, and Bi's in Bi₂Se₃ by over half.", "The line was fitted to shifts from −1.47 to +2.45 mm/s, so one outside that range may be further off."], "caution": "Some of these results are doubtful; see the notes after them.", "values": {"sites": {"Au1": {"isomer_shift_mm_per_s": null, "quadrupole_splitting_mm_per_s": 0.07}, "Au2": {"isomer_shift_mm_per_s": null, "quadrupole_splitting_mm_per_s": -0.13, "Vzz_1e21_V_per_m2": -1.27, "asymmetry": 0, "Vzz_axis": "along c"}}}, "structure": {"cell": {"a": 3.586, "c": 18.014}, "sites": [["Y", "1a", 0, 0, 0], ["Y", "2g", 0, 0, 0.1989], ["Y", "2g", 0, 0, 0.3973], ["Au", "2h", 0.5, 0.5, 0.0985], ["Au", "2h", 0.5, 0.5, 0.3012], ["Al", "1d", 0.5, 0.5, 0.5]], "relaxed_in": "r²SCAN", "starting_structure": "a calculated one from the Alexandria database"}, "ground_state": {"method": "r²SCAN", "program": "dft", "energy_above_hull_meV_per_atom": 44, "magnetic_order": "none"}, "notes_on_the_results": {"notes": ["The parameters are for atoms at rest. Velocities are for the γ ray of 77.3 keV. The splitting has the sign of eQVzz, for the ground level's tabulated quadrupole moment Q of +547 mb (Stone, IAEA, INDC(NDS)-0833, 2021). A site's number counts its element's sites in the structure's order.", "At Au1 the isomer shift comes out as +6.02 mm/s.", "At Au1, a coarser mesh of k-points changes the quadrupole splitting by 0.02 mm/s.", "So its gradient, in 10²¹ V/m², isn't given as a value: Vzz = +0.66 along c and η = 0.", "At Au2 the isomer shift comes out as +5.91 mm/s.", "By Löwdin's projections in the DFT code, Au1's d orbitals hold 9.60 electrons, and dxy + dx²−y² − (dxz + dyz)/2 − dz² is 0.00, with z along the axis of Vzz; Au2's d orbitals hold 9.59 electrons, and dxy + dx²−y² − (dxz + dyz)/2 − dz² is 0.00, with z along the axis of Vzz. These counts move charge from anions to cations, so they compare only between sites with like neighbours, and to about 0.03 electron. A positive imbalance makes Vzz more positive, but uneven p orbitals, which aren't counted, often outweigh it.", "The isomer shift is against a source in Pt, from the density at the nucleus by a straight line that is fitted to the measured shifts of 12 sites. It misses those by nearly a fifth of their range, so the shift isn't given as a value."]}, "run_times": {"this_property": ["r²SCAN single point with electric field gradients (10 atoms, 1,734 k-points): 1.9 min on 4 vCPUs (Intel Xeon).", "r²SCAN single point with electric field gradients on a coarser k-mesh as a check (10 atoms, 800 k-points): 36 s on 4 vCPUs (Intel Xeon).", "r²SCAN single point (10 atoms, 392 k-points): 33 s on 4 vCPUs (AMD EPYC).", "Together these used 12 vCPU-minutes."]}}